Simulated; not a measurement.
{"material": "YZn on GaN(000-1)", "family": "contacts to nitride semiconductors", "design": {"semiconductor": "GaN", "face": "(000-1)", "contact": "YZn"}, "name": "YZn on GaN(000-1)", "semiconductor": "GaN", "semiconductor_face": "(000-1)", "contact": "YZn", "contact_structure": "relaxed from COD 1541248", "contact_space_group": "Pm-3m", "spin": "none, so any magnetic order is left out", "terminating_element": null, "segregated_element": null, "method": "Periodic cells of alternating semiconductor and contact, each with two interfaces and its own orientation of the contact, which takes the strain. The learned potential PET-MAD chose each cell's endings and arrangement. Our DFT code then relaxed all but the semiconductor's middle in r²SCAN (PAW, 480 eV). A barrier joins r²SCAN's Fermi level to the bulk's HSE06 band edges through the electrostatic potential in that middle, with spin–orbit coupling in the valence edge. It is the named face's, and the interface energy is the mean of that face's and the opposite one's. The interface energy is against the bulk semiconductor and the strained contact, whose strain energy is the learned potential's, at the chemical potentials given, which are in the middle of any range that is left free, and against the pure element for any added atoms. That with no reservoir has each cell at the potentials that favour it least, of those that the two crystals allow. A relaxation has settled once its forces are under 0.12 eV/Å and the next step promises under 0.03 eV, or once they are under 0.35 eV/Å and two steps have gained under 0.03 eV.", "check_against_measurements": {"summary": "This method failed its comparison with measurements on such contacts. Against published electron barriers of 13 contacts on GaN and AlN, it was 1.16 eV off (root mean square), though studies of n-type and p-type layers differ by more than that among themselves. Within one study, the difference between two contacts was 1.00 eV off, which is worse than the 0.42 eV of predicting none. AlGaN₂, BN, most compounds and interface energies are unchecked. That comparison came before the search was made to favour stoichiometric faces, and a rerun of most of its cases was still worse than predicting none. The calculated gaps of GaN and AlN are 3.15 and 5.61 eV, against a measured 3.43 (Liu et al., MRS Proceedings) and 6.02 (Physical Review B 82, 075208, 2010). So these values are this method's, and aren't known to be a real contact's.", "properties": {}}, "notes": ["on this polar face the barrier is rough, as the potential's slope in the semiconductor's middle is followed in a straight line to the face", "every interface is clean and at 0 K; the search lets the outer 3 to 4 Å of each crystal mix, which for a reactive metal can take up most or all of the contact, as that may be only 11 Å thick", "the search is short and can miss the lowest arrangement, and the barriers have no image lowering or band bending", "the k-mesh is shifted to leave out the zone's centre, so states at a band's very edge aren't sampled; a negative barrier means that the Fermi level lies in the band, and its size is rough", "VASP supplied the band edges' small steps from the k-mesh to the true extrema, and the spin–orbit shift", "in choosing the cells, any more or less N than a stoichiometric face has was priced at whichever end of the semiconductor's range of chemical potentials favours it least", "the search could add or remove outer atoms, so the element that meets the contact needn't be the one that usually ends this face"], "caution": "Some of these results are doubtful; see the notes after them.", "electron_barrier_eV": 0.92, "hole_barrier_eV": 2.24, "hse06_band_gap_eV": 3.15, "interface_energy_J_per_m2": 0.3, "interface_energy_with_no_reservoir_J_per_m2": 0.74, "values_are": "means over the cells", "cells_without_a_result": 0, "barrier_standard_error_eV": 0.27, "barrier_standard_error_is": "from the 0.27 eV by which such a contact's cells usually scatter", "chemical_potentials_against_the_elements_eV": {"Ga": -0.65, "N": -0.65, "Y": -0.41, "Zn": -0.41}, "cells": [{"contact_face": "(111)", "contact_strains_percent": [-3.4, -3.4], "area_angstrom2": 61.6, "formula": "Ga57N61Y20Zn18", "electron_barrier_eV": 0.92, "hole_barrier_eV": 2.24, "interface_energy_J_per_m2": 0.3, "rough_electron_barrier_at_the_opposite_face_eV": 1.65, "depth_of_the_deepest_atom_whose_bonding_differs_from_the_bulks_angstrom": 5.2, "k_mesh": [4, 4, 1], "largest_force_eV_per_angstrom": 0.108, "relaxation_settled": true, "thickest_mixed_layer_angstrom": 1.6, "contact_atoms": 38, "contact_atoms_over_3.6_angstrom_from_the_semiconductors": 21, "structure_from_the_learned_potential": {"lattice_angstrom": [[6.377, 5.523, 0.0], [-7.971, 2.761, 0.0], [0.07, 2.317, 37.069]], "species": ["Zn", "Zn", "Zn", "Zn", "Zn", "Y", "Ga", "Zn", "Y", "Y", "N", "Y", "N", "N", "Y", "Ga", "N", "N", "Ga", "Ga", "N", "N", "N", "Ga", "Ga", "N", "N", "Ga", "Ga", "Ga", "Ga", "Ga", "Ga", "Ga", "Ga", "Ga", "N", "N", "N", "N", "N", "N", "N", "Ga", "Ga", "Ga", "Ga", "Ga", "Ga", "Ga", "N", "N", "N", "N", "N", "N", "N", "Ga", "Ga", "Ga", "Ga", "Ga", "Ga", "Ga", "N", "N", "N", "N", "N", "N", "N", "Ga", "Ga", "Ga", "Ga", "Ga", "Ga", "Ga", "N", "N", "N", "N", "N", "N", "N", "Ga", "Ga", "Ga", "Ga", "Ga", "Ga", "Ga", "N", "N", "N", "N", "N", "N", "N", "Ga", "Ga", "Ga", "Ga", "Ga", "Ga", "Ga", "N", "N", "N", "N", "N", "N", "N", "Ga", "Ga", "Ga", "Ga", "Ga", "Ga", "Ga", "N", "N", "N", "N", "N", "N", "N", "Y", "Y", "Y", "N", "N", "Zn", "Y", "Zn", "Zn", "Y", "Y", "Zn", "Zn", "Zn", "Y", "Y", "Y", "Zn", "Zn", "Zn", "Y", "Y", "Y", "Zn", "Zn", "Zn", "Y", "Y", "Y"], "cartesian_positions_angstrom": [[0.183, 5.443, -14.071], [-4.21, 4.77, -13.796], [-0.997, 0.84, -14.368], [-3.576, 1.931, -13.65], [-2.28, 6.425, -13.777], [0.896, 2.737, -13.102], [-4.922, 3.222, -11.874], [4.189, 6.155, -12.162], [-1.761, 3.796, -11.035], [-1.342, 7.874, -11.129], [1.047, 3.53, -11.152], [-4.722, 6.126, -10.714], [-1.096, 5.822, -10.379], [-3.984, 4.089, -10.412], [1.12, 5.674, -10.935], [-1.886, 0.904, -9.471], [-8.176, 2.735, -8.992], [-1.835, 2.792, -8.972], [-1.633, 6.294, -8.513], [-3.593, 3.686, -8.53], [2.793, 5.34, -9.251], [-3.327, 5.566, -7.698], [-0.133, 5.436, -7.52], [-6.884, 3.458, -7.68], [-0.446, 3.4, -7.696], [-4.907, 2.635, -7.552], [1.429, 2.695, -7.494], [2.989, 3.96, -7.706], [1.664, 6.217, -7.789], [-4.773, 2.765, -5.532], [-3.184, 5.505, -5.599], [-1.557, 2.754, -5.567], [-0.056, 5.534, -5.509], [0.018, 0.027, -5.561], [1.572, 2.745, -5.471], [3.148, 5.495, -5.568], [-6.336, 3.687, -4.827], [3.199, 3.64, -4.887], [-3.173, 3.678, -4.927], [-1.636, 6.452, -4.901], [-1.621, 0.905, -4.901], [0.022, 3.71, -4.825], [1.56, 6.449, -4.884], [-6.377, 3.682, -2.917], [3.188, 3.682, -2.917], [-3.188, 3.682, -2.917], [-1.594, 6.443, -2.917], [-1.594, 0.92, -2.917], [0.0, 3.682, -2.917], [1.594, 6.443, -2.917], [-4.783, 2.761, -2.277], [-3.188, 5.522, -2.277], [-1.594, 2.761, -2.277], [0.0, 5.522, -2.277], [0.0, 0.0, -2.277], [1.594, 2.761, -2.277], [3.188, 5.522, -2.277], [-4.783, 2.761, -0.32], [-3.188, 5.522, -0.32], [-1.594, 2.761, -0.32], [0.0, 5.522, -0.32], [0.0, 0.0, -0.32], [1.594, 2.761, -0.32], [3.188, 5.522, -0.32], [-6.377, 3.682, 0.32], [3.188, 3.682, 0.32], [-3.188, 3.682, 0.32], [-1.594, 6.443, 0.32], [-1.594, 0.92, 0.32], [0.0, 3.682, 0.32], [1.594, 6.443, 0.32], [-6.377, 3.682, 2.277], [3.188, 3.682, 2.277], [-3.188, 3.682, 2.277], [-1.594, 6.443, 2.277], [-1.594, 0.92, 2.277], [0.0, 3.682, 2.277], [1.594, 6.443, 2.277], [-4.783, 2.761, 2.917], [-3.188, 5.522, 2.917], [-1.594, 2.761, 2.917], [0.0, 5.522, 2.917], [0.0, 0.0, 2.917], [1.594, 2.761, 2.917], [3.188, 5.522, 2.917], [-4.785, 2.771, 4.867], [-3.191, 5.531, 4.865], [-1.586, 2.762, 4.866], [-0.001, 5.52, 4.864], [0.006, 0.004, 4.863], [1.594, 2.764, 4.866], [3.186, 5.52, 4.867], [-6.381, 3.69, 5.523], [3.184, 3.678, 5.523], [-3.181, 3.688, 5.497], [-1.593, 6.447, 5.506], [-1.592, 0.916, 5.501], [0.005, 3.683, 5.523], [1.588, 6.448, 5.497], [-3.159, 3.692, 7.433], [1.579, 6.459, 7.433], [-1.589, 6.451, 7.444], [-1.597, 0.903, 7.441], [-6.381, 3.713, 7.477], [0.019, 3.666, 7.478], [3.16, 3.676, 7.478], [-4.766, 2.787, 8.049], [3.164, 5.534, 8.061], [-1.588, 2.739, 8.074], [-3.177, 5.539, 8.094], [-0.012, 5.525, 8.1], [-1.589, 8.275, 8.122], [1.591, 2.762, 8.19], [-4.696, 2.841, 9.956], [3.103, 5.575, 9.987], [-1.566, 2.653, 10.007], [-3.234, 5.537, 10.012], [0.026, 5.476, 10.024], [-0.009, 0.038, 10.055], [1.579, 2.776, 10.239], [-3.118, 3.704, 10.677], [1.547, 6.523, 10.672], [3.211, 3.738, 10.713], [-1.633, 0.849, 10.724], [-0.066, 3.686, 10.774], [-6.34, 3.634, 10.767], [-1.554, 6.442, 10.986], [0.302, 7.497, 12.269], [-1.731, 4.365, 12.336], [4.392, 4.717, 12.426], [-3.254, 5.548, 13.755], [2.642, 5.077, 13.878], [0.754, 5.384, 14.524], [2.547, 2.983, 14.502], [0.033, 0.868, 14.677], [-3.362, 3.739, 14.781], [3.389, 6.536, 15.327], [-1.846, 6.19, 15.411], [-0.746, 3.243, 15.403], [-5.695, 2.528, 15.472], [3.896, 4.277, 17.206], [-4.097, 4.124, 17.677], [-0.081, 0.789, 17.57], [0.927, 4.761, 17.599], [-3.182, 1.23, 18.389], [-1.846, 6.08, 18.667], [1.576, 2.303, 19.49], [3.674, 4.443, 20.068], [-1.357, 3.203, 19.716], [-5.748, 1.978, 19.854], [-3.944, 4.248, 20.707], [-0.295, 0.639, 20.707], [0.884, 4.69, 20.896], [-3.269, 1.541, 22.261], [-1.729, 5.997, 21.894], [1.832, 2.238, 22.476]]}, "structure_relaxed_in_r2scan": {"lattice_angstrom": [[6.377, 5.523, 0.0], [-7.971, 2.761, 0.0], [0.024, 2.353, 37.086]], "species": ["Zn", "Zn", "Zn", "Zn", "Zn", "Y", "Ga", "Zn", "Y", "Y", "N", "Y", "N", "N", "Y", "Ga", "N", "N", "Ga", "Ga", "N", "N", "N", "Ga", "Ga", "N", "N", "Ga", "Ga", "Ga", "Ga", "Ga", "Ga", "Ga", "Ga", "Ga", "N", "N", "N", "N", "N", "N", "N", "Ga", "Ga", "Ga", "Ga", "Ga", "Ga", "Ga", "N", "N", "N", "N", "N", "N", "N", "Ga", "Ga", "Ga", "Ga", "Ga", "Ga", "Ga", "N", "N", "N", "N", "N", "N", "N", "Ga", "Ga", "Ga", "Ga", "Ga", "Ga", "Ga", "N", "N", "N", "N", "N", "N", "N", "Ga", "Ga", "Ga", "Ga", "Ga", "Ga", "Ga", "N", "N", "N", "N", "N", "N", "N", "Ga", "Ga", "Ga", "Ga", "Ga", "Ga", "Ga", "N", "N", "N", "N", "N", "N", "N", "Ga", "Ga", "Ga", "Ga", "Ga", "Ga", "Ga", "N", "N", "N", "N", "N", "N", "N", "Y", "Y", "Y", "N", "N", "Zn", "Y", "Zn", "Zn", "Y", "Y", "Zn", "Zn", "Zn", "Y", "Y", "Y", "Zn", "Zn", "Zn", "Y", "Y", "Y", "Zn", "Zn", "Zn", "Y", "Y", "Y"], "cartesian_positions_angstrom": [[0.253, 5.439, -14.193], [-4.156, 4.716, -13.79], [-0.996, 0.771, -14.35], [-3.639, 1.824, -13.672], [-2.231, 6.357, -13.822], [0.89, 2.696, -13.082], [-4.929, 3.235, -11.822], [4.213, 6.202, -12.152], [-1.788, 3.806, -11.017], [-1.348, 7.862, -11.155], [1.101, 3.55, -11.196], [-4.689, 6.179, -10.718], [-1.095, 5.818, -10.374], [-3.998, 4.13, -10.392], [1.118, 5.68, -10.942], [-1.886, 0.91, -9.448], [-8.175, 2.747, -9.029], [-1.846, 2.795, -8.994], [-1.624, 6.302, -8.511], [-3.591, 3.699, -8.519], [2.783, 5.339, -9.261], [-3.331, 5.577, -7.691], [-0.125, 5.431, -7.521], [-6.88, 3.45, -7.688], [-0.464, 3.404, -7.691], [-4.91, 2.632, -7.557], [1.42, 2.689, -7.494], [2.968, 3.933, -7.721], [1.663, 6.216, -7.791], [-4.778, 2.77, -5.527], [-3.181, 5.508, -5.597], [-1.56, 2.763, -5.572], [-0.06, 5.526, -5.509], [0.022, 0.024, -5.577], [1.564, 2.742, -5.465], [3.153, 5.505, -5.552], [-6.336, 3.69, -4.817], [3.197, 3.648, -4.889], [-3.178, 3.683, -4.917], [-1.633, 6.452, -4.895], [-1.617, 0.909, -4.9], [0.029, 3.713, -4.812], [1.558, 6.453, -4.88], [-6.377, 3.682, -2.917], [3.188, 3.682, -2.917], [-3.188, 3.682, -2.917], [-1.594, 6.443, -2.917], [-1.594, 0.92, -2.917], [0.0, 3.682, -2.917], [1.594, 6.443, -2.917], [-4.783, 2.761, -2.277], [-3.188, 5.522, -2.277], [-1.594, 2.761, -2.277], [0.0, 5.522, -2.277], [0.0, 0.0, -2.277], [1.594, 2.761, -2.277], [3.188, 5.522, -2.277], [-4.783, 2.761, -0.32], [-3.188, 5.522, -0.32], [-1.594, 2.761, -0.32], [0.0, 5.522, -0.32], [0.0, 0.0, -0.32], [1.594, 2.761, -0.32], [3.188, 5.522, -0.32], [-6.377, 3.682, 0.32], [3.188, 3.682, 0.32], [-3.188, 3.682, 0.32], [-1.594, 6.443, 0.32], [-1.594, 0.92, 0.32], [0.0, 3.682, 0.32], [1.594, 6.443, 0.32], [-6.377, 3.682, 2.277], [3.188, 3.682, 2.277], [-3.188, 3.682, 2.277], [-1.594, 6.443, 2.277], [-1.594, 0.92, 2.277], [0.0, 3.682, 2.277], [1.594, 6.443, 2.277], [-4.783, 2.761, 2.917], [-3.188, 5.522, 2.917], [-1.594, 2.761, 2.917], [0.0, 5.522, 2.917], [0.0, 0.0, 2.917], [1.594, 2.761, 2.917], [3.188, 5.522, 2.917], [-4.785, 2.772, 4.867], [-3.192, 5.531, 4.865], [-1.586, 2.763, 4.867], [-0.002, 5.52, 4.864], [0.005, 0.005, 4.863], [1.594, 2.765, 4.867], [3.186, 5.52, 4.868], [-6.38, 3.692, 5.522], [3.184, 3.68, 5.523], [-3.181, 3.69, 5.497], [-1.593, 6.448, 5.503], [-1.592, 0.917, 5.501], [0.006, 3.684, 5.523], [1.589, 6.45, 5.495], [-3.16, 3.696, 7.436], [1.58, 6.462, 7.434], [-1.589, 6.456, 7.444], [-1.595, 0.907, 7.444], [-6.382, 3.718, 7.479], [0.019, 3.67, 7.482], [3.16, 3.679, 7.482], [-4.767, 2.79, 8.047], [3.165, 5.538, 8.062], [-1.588, 2.744, 8.074], [-3.177, 5.543, 8.094], [-0.01, 5.532, 8.095], [-1.588, 8.278, 8.117], [1.592, 2.766, 8.192], [-4.7, 2.847, 9.961], [3.106, 5.578, 9.993], [-1.569, 2.66, 10.015], [-3.235, 5.543, 10.02], [0.027, 5.485, 10.028], [-0.011, 0.04, 10.064], [1.576, 2.779, 10.253], [-3.12, 3.706, 10.68], [1.552, 6.529, 10.677], [3.206, 3.746, 10.72], [-1.633, 0.854, 10.72], [-0.069, 3.692, 10.763], [-6.339, 3.641, 10.766], [-1.56, 6.45, 10.962], [0.312, 7.508, 12.279], [-1.734, 4.393, 12.34], [4.363, 4.723, 12.452], [-3.261, 5.533, 13.739], [2.658, 5.088, 13.916], [0.76, 5.395, 14.504], [2.546, 2.99, 14.543], [0.056, 0.846, 14.671], [-3.349, 3.739, 14.74], [3.393, 6.525, 15.382], [-1.868, 6.176, 15.435], [-0.735, 3.258, 15.356], [-5.688, 2.494, 15.447], [3.87, 4.231, 17.233], [-4.021, 4.08, 17.65], [-0.105, 0.797, 17.557], [0.921, 4.77, 17.594], [-3.162, 1.167, 18.484], [-1.861, 6.042, 18.693], [1.608, 2.289, 19.466], [3.715, 4.363, 20.115], [-1.329, 3.193, 19.742], [-5.789, 1.98, 19.762], [-3.989, 4.197, 20.726], [-0.257, 0.614, 20.717], [0.915, 4.706, 20.868], [-3.31, 1.467, 22.214], [-1.711, 5.938, 21.921], [1.774, 2.287, 22.514]]}}], "notes_on_the_results": {"notes": ["in cell 1 one or more of the contact's atoms have at least four N neighbours, as in their nitride, which the mixed layer's thickness can miss; the barrier is that of this reacted interface", "in its cell the two crystals have mixed, so the interface isn't abrupt: the barrier there is that of the mixed layer found, and not of the contact's own crystal and face, and the interface energy includes the heat of that reaction, as far as this thin cell and short search let it go", "the search could add or remove atoms at the chemical potentials given, as if from a reservoir, and the interface energy includes what that gained; had the two crystals been their only source, with pure elements left over, the same cells would give 0.74 J/m², or less if those elements reacted in turn"]}, "run_times": ["structure search with the learned potential PET-MAD (156 atoms): 745 s on 16 vCPUs (AMD EPYC).", "r²SCAN relaxation in our DFT code (156 atoms): 295 s on 16 vCPUs (Intel Xeon).", "r²SCAN single point in our DFT code (156 atoms): 1,052 s on 16 vCPUs (Intel Xeon)."]}